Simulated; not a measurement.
{"material": "amorphous SiO₂/largely crystalline HfO₂ with an oxide layer of Na", "family": "dipole layers between amorphous silica and largely crystalline hafnia", "design": {"dopant": "Na", "codopant": null, "share": 50}, "added_cations_1e14_per_cm2": {"Na": 7.26}, "method": "Learned potentials made this structure. NEP89 quenched the two films, and PET-MAD relaxed them, and then, with every mass set to 25 u, melted the middle of the stack at 5000 K, held it at 3200 K for 4.5 ps, cooled it to 1400 K in 9 ps and then to 100 K, and relaxed it. r²SCAN at 500 eV (PAW, Γ point, dipole correction) then relaxed it for up to 12 steps, towards 0.12 eV/Å. Atoms tagged 0 stayed where the potentials put them, and those tagged 2 moved as one body. The undoped stacks' and crystalline oxides' values were calculated beforehand in the DFT code, with the same PAW files. A threshold shift is the vacuum step of a blank, which is the same stack with a layer of HfO₂, less this stack's.", "check_against_measurements": "This method missed its check: for six elements, differences between mean shifts were 0.32 V off, where 0.25 was allowed and predicting no change gives 0.44. That supports a large change's direction, and not its size. The other quantities are unchecked. No measured shift was compared for Na.", "limits": "There is no silicon channel, gate metal or fixed charge, and the layer was put at the interface by hand. The potentials have no explicit long-range electrostatics. PET-MAD's energies favour large dipoles more than r²SCAN's do, so it probably exaggerates differences between layers. The slab's free faces can set its gap. The melt's height is fixed by an assumed volume for each oxide, which the added thickness mostly repeats.", "note": "This is one small glass. Its step scatters from glass to glass by 0.6 to 1.2 V, depending on the layer, so only the mean of many is a prediction. A state's shares are as the DFT code divides it among the atoms, and another division would give other shares.", "zero_of_the_shifts": "The blank only adds HfO₂ to HfO₂, which should shift nothing, yet its vacuum step lies 0.26 ± 0.05 V from that of the stack with no layer, for an unknown cause. So the zero of these shifts is unsure by about that much, and those from the blank were mostly more negative than the measured ones.", "threshold_shift_of_all_cells_V": {"mean": -1.595, "standard_error": 0.097, "cells": 127, "mean_from_the_stack_with_no_layer": -1.33}, "r2SCAN": {"vacuum_step_hafnia_less_silica_eV": -0.294, "slab_gap_eV": 4.146, "highest_filled_state_shares": {"O": 0.95, "Si": 0.0, "Hf": 0.05, "Na": 0.01}, "lowest_empty_state_shares": {"O": 0.65, "Si": 0.19, "Hf": 0.06, "Na": 0.1}, "threshold_shift_V": -1.383, "largest_force_left_eV_per_angstrom": 0.095, "dopants": {"Na": {"effective_coordination_number": 4.24, "oxygen_bond_angstrom": 2.366, "share_of_its_oxygens_on_Si": 0.67, "share_of_its_oxygens_on_Hf": 0.5}}, "Si_O_Si_bridges": 44, "oxygens_on_one_Si": 8, "O_O_bonds": 0}, "structure_from_the_learned_potentials": {"cell_angstrom": [10.5, 10.5, 28.0], "elements": "O O O O Si O O Si Si Si O O Si O O O O Si Si O O O O O Si Si O Si O O O O O Si Si Si O Si Si Si Si O O O O O O Si O O O O O O O O O O Si Si Si O O Si O O Si O O O Si O O O Hf O O Hf O O O Hf O O Hf O Hf Hf O O O O Hf Hf Hf O O O Hf Hf O O O O O O O Hf Hf Hf Hf O O Hf Hf O O O O Hf O O Hf Hf O Hf O Hf O O O Hf O O O O O O Hf O O O O O Na O Na Na O Na O Na Na Na Na O", "tags": "010010111110011101101110100110101000000001110010011010100001000001101110212112121222212221121112211222222211111112221111121121121212121222221211111111111111", "positions_angstrom": [[6.782, 2.084, 7.593], [8.028, 9.103, 12.756], [2.41, 1.189, 8.391], [6.141, 0.869, 5.354], [2.736, 5.586, 13.289], [6.708, 7.78, 6.622], [6.041, 7.65, 11.973], [10.472, 1.168, 11.52], [10.468, 6.47, 12.132], [6.403, 8.986, 12.895], [3.321, 4.063, 12.954], [4.824, 8.987, 5.475], [7.979, 6.825, 7.04], [5.237, 2.316, 12.198], [4.706, 6.235, 9.996], [1.469, 5.861, 12.293], [10.348, 5.186, 8.276], [2.495, 0.413, 9.812], [9.294, 6.159, 9.284], [9.706, 1.882, 7.996], [1.422, 1.124, 10.803], [10.269, 7.813, 13.08], [10.171, 6.786, 10.565], [5.014, 4.557, 7.791], [5.26, 1.004, 11.251], [10.426, 5.354, 6.66], [1.465, 5.712, 6.208], [9.953, 3.655, 13.316], [2.134, 9.378, 9.442], [2.702, 5.34, 8.486], [8.197, 5.208, 9.88], [10.083, 3.88, 6.104], [10.403, 2.715, 12.016], [9.359, 0.531, 8.83], [7.016, 2.098, 5.981], [4.957, 0.007, 6.082], [5.346, 5.989, 5.532], [6.513, 0.741, 8.45], [1.21, 9.049, 8.114], [5.143, 7.518, 6.142], [9.977, 2.309, 6.45], [5.814, 10.278, 12.106], [10.324, 0.004, 12.619], [2.506, 5.777, 14.846], [9.336, 6.486, 6.165], [7.905, 10.429, 8.469], [3.854, 0.537, 10.628], [2.366, 6.455, 7.359], [0.948, 1.643, 6.115], [5.926, 8.944, 14.43], [6.199, 1.3, 9.94], [7.331, 5.355, 7.229], [9.594, 5.216, 12.74], [8.602, 1.874, 5.641], [4.055, 3.65, 10.045], [1.222, 7.476, 7.904], [6.362, 3.542, 5.58], [3.753, 7.246, 7.005], [2.174, 0.802, 6.795], [5.056, 6.426, 11.579], [5.979, 4.816, 6.51], [10.334, 9.829, 8.389], [5.356, 10.391, 7.68], [4.13, 4.898, 9.107], [1.809, 9.721, 6.766], [3.83, 6.624, 12.648], [4.945, 3.762, 12.873], [3.577, 0.885, 5.974], [9.346, 0.92, 10.39], [5.687, 4.961, 12.012], [9.504, 9.294, 13.359], [8.545, 7.534, 8.36], [7.678, 5.355, 20.82], [0.741, 1.383, 16.925], [2.426, 6.474, 21.116], [3.808, 4.134, 17.271], [8.447, 3.118, 13.641], [9.428, 1.222, 21.118], [9.401, 9.153, 18.391], [7.676, 7.881, 20.628], [0.512, 3.66, 14.448], [4.176, 3.89, 22.216], [4.168, 2.634, 20.633], [5.926, 7.846, 22.579], [2.426, 1.225, 21.118], [7.602, 7.125, 17.001], [5.928, 6.472, 21.111], [4.175, 9.139, 22.214], [2.429, 5.04, 22.646], [9.449, 1.264, 18.966], [2.381, 6.549, 18.931], [0.673, 7.88, 20.63], [7.452, 8.48, 18.386], [2.426, 0.148, 17.336], [4.436, 2.706, 18.459], [5.929, 5.038, 22.64], [0.674, 2.631, 20.635], [5.496, 9.201, 17.996], [5.503, 10.224, 16.064], [5.927, 1.223, 21.116], [9.427, 2.595, 22.588], [2.424, 7.847, 22.586], [5.926, 10.287, 22.643], [2.427, 10.289, 22.644], [4.176, 0.108, 20.824], [7.676, 2.631, 20.632], [7.674, 4.657, 16.243], [7.227, 2.964, 15.195], [7.727, 2.31, 18.487], [0.511, 2.664, 18.52], [4.159, 7.848, 18.526], [3.947, 6.992, 16.796], [9.497, 9.597, 14.931], [0.676, 9.136, 22.215], [7.677, 9.135, 22.213], [9.427, 10.285, 22.644], [9.112, 3.866, 18.518], [2.54, 9.14, 18.662], [6.046, 6.717, 19.005], [9.532, 0.02, 16.812], [9.291, 6.611, 19.0], [7.677, 0.106, 20.826], [2.459, 5.616, 17.005], [7.706, 5.408, 18.171], [9.426, 7.844, 22.582], [0.602, 7.95, 18.395], [6.326, 3.831, 18.403], [7.678, 3.889, 22.213], [5.999, 1.382, 19.036], [9.426, 5.038, 22.642], [4.198, 1.302, 17.087], [0.677, 3.887, 22.219], [2.41, 1.698, 18.951], [5.925, 2.598, 22.584], [3.495, 9.804, 15.865], [0.677, 0.104, 20.825], [0.679, 5.353, 20.826], [2.425, 2.598, 22.59], [9.428, 6.472, 21.113], [4.168, 7.883, 20.63], [1.214, 4.083, 17.458], [4.176, 5.357, 20.825], [7.529, 9.996, 16.948], [0.704, 6.746, 16.812], [2.175, 8.148, 15.243], [5.594, 3.914, 14.33], [9.978, 4.49, 16.23], [7.772, 4.442, 11.811], [8.427, 1.944, 16.577], [2.0, 3.557, 10.878], [0.81, 9.385, 16.865], [9.315, 7.352, 15.586], [6.751, 3.715, 9.23], [5.716, 6.137, 15.633], [2.414, 2.966, 15.422], [6.15, 1.315, 15.158]]}, "structure_after_r2SCAN": {"cell_angstrom": [10.5, 10.5, 28.0], "elements": "O O O O Si O O Si Si Si O O Si O O O O Si Si O O O O O Si Si O Si O O O O O Si Si Si O Si Si Si Si O O O O O O Si O O O O O O O O O O Si Si Si O O Si O O Si O O O Si O O O Hf O O Hf O O O Hf O O Hf O Hf Hf O O O O Hf Hf Hf O O O Hf Hf O O O O O O O Hf Hf Hf Hf O O Hf Hf O O O O Hf O O Hf Hf O Hf O Hf O O O Hf O O O O O O Hf O O O O O Na O Na Na O Na O Na Na Na Na O", "tags": "010010111110011101101110100110101000000001110010011010100001000001101110212112121222212221121112211222222211111112221111121121121212121222221211111111111111", "positions_angstrom": [[6.782, 2.084, 7.593], [8.232, 8.962, 12.486], [2.41, 1.189, 8.391], [6.141, 0.869, 5.354], [2.832, 5.446, 13.095], [6.708, 7.78, 6.622], [6.271, 7.41, 11.905], [10.528, 1.208, 11.454], [10.695, 6.499, 11.974], [6.616, 8.826, 12.735], [3.409, 3.936, 12.812], [4.824, 8.987, 5.475], [7.979, 6.825, 7.04], [5.252, 2.13, 12.19], [4.738, 6.236, 9.928], [1.661, 5.8, 11.996], [10.348, 5.186, 8.276], [2.54, 0.375, 9.794], [9.311, 6.183, 9.273], [9.706, 1.882, 7.996], [1.481, 1.101, 10.767], [10.572, 7.868, 12.889], [10.28, 6.842, 10.45], [5.014, 4.557, 7.791], [5.311, 0.852, 11.226], [10.426, 5.354, 6.66], [1.465, 5.712, 6.208], [9.966, 3.674, 13.086], [2.154, 9.349, 9.42], [2.702, 5.34, 8.486], [8.227, 5.279, 9.95], [10.083, 3.88, 6.104], [10.479, 2.794, 11.777], [9.359, 0.531, 8.83], [7.016, 2.098, 5.981], [4.957, 0.007, 6.082], [5.346, 5.989, 5.532], [6.513, 0.741, 8.45], [1.21, 9.049, 8.114], [5.143, 7.518, 6.142], [9.977, 2.309, 6.45], [5.926, 10.065, 11.946], [10.394, 0.084, 12.599], [2.461, 5.621, 14.61], [9.336, 6.486, 6.165], [7.905, 10.429, 8.469], [3.906, 0.394, 10.599], [2.366, 6.455, 7.359], [0.948, 1.643, 6.115], [6.207, 8.769, 14.277], [6.207, 1.279, 9.932], [7.331, 5.355, 7.229], [9.806, 5.315, 12.673], [8.602, 1.874, 5.641], [4.01, 3.635, 10.012], [1.222, 7.476, 7.904], [6.362, 3.542, 5.58], [3.753, 7.246, 7.005], [2.174, 0.802, 6.795], [5.15, 6.301, 11.496], [5.979, 4.816, 6.51], [10.334, 9.829, 8.389], [5.356, 10.391, 7.68], [4.13, 4.898, 9.107], [1.809, 9.721, 6.766], [3.981, 6.513, 12.601], [5.026, 3.627, 12.754], [3.577, 0.885, 5.974], [9.367, 0.892, 10.384], [5.738, 4.786, 11.799], [9.659, 9.251, 13.186], [8.545, 7.534, 8.36], [7.841, 5.068, 20.491], [0.927, 1.173, 16.605], [2.589, 6.187, 20.788], [3.948, 3.902, 16.998], [8.417, 3.218, 13.265], [9.591, 0.936, 20.789], [9.584, 8.893, 18.095], [7.839, 7.594, 20.299], [0.462, 3.489, 14.256], [4.339, 3.604, 21.888], [4.331, 2.347, 20.305], [6.089, 7.56, 22.251], [2.589, 0.938, 20.789], [7.776, 6.997, 16.734], [6.091, 6.186, 20.783], [4.338, 8.853, 21.886], [2.592, 4.753, 22.318], [9.633, 0.993, 18.62], [2.569, 6.288, 18.62], [0.836, 7.594, 20.302], [7.625, 8.292, 18.148], [2.6, -0.091, 17.04], [4.6, 2.474, 18.159], [6.092, 4.752, 22.312], [0.837, 2.344, 20.307], [5.659, 8.95, 17.699], [5.682, 10.109, 15.859], [6.09, 0.936, 20.788], [9.59, 2.309, 22.26], [2.587, 7.56, 22.257], [6.089, 10.0, 22.314], [2.59, 10.002, 22.316], [4.339, -0.179, 20.496], [7.839, 2.344, 20.304], [7.895, 4.57, 15.922], [7.395, 2.861, 14.935], [7.872, 1.988, 18.134], [0.649, 2.448, 18.208], [4.342, 7.578, 18.203], [4.109, 6.751, 16.459], [9.519, 9.434, 14.755], [0.839, 8.849, 21.886], [7.84, 8.848, 21.885], [9.59, 9.999, 22.316], [9.253, 3.588, 18.215], [2.721, 8.88, 18.338], [6.193, 6.432, 18.679], [9.726, -0.142, 16.598], [9.46, 6.33, 18.682], [7.84, -0.181, 20.498], [2.623, 5.377, 16.726], [7.871, 5.179, 17.863], [9.589, 7.557, 22.254], [0.782, 7.724, 18.1], [6.511, 3.526, 17.964], [7.841, 3.602, 21.884], [6.134, 1.122, 18.731], [9.588, 4.751, 22.314], [4.371, 1.082, 16.787], [0.84, 3.601, 21.891], [2.571, 1.435, 18.632], [6.088, 2.312, 22.256], [3.696, 9.603, 15.567], [0.84, -0.182, 20.496], [0.842, 5.066, 20.498], [2.588, 2.311, 22.261], [9.591, 6.185, 20.784], [4.331, 7.596, 20.302], [1.377, 3.843, 17.148], [4.338, 5.07, 20.497], [7.684, 10.024, 16.919], [0.849, 6.517, 16.556], [2.37, 7.952, 14.968], [5.711, 3.855, 14.178], [10.154, 4.45, 16.035], [7.769, 5.375, 12.086], [8.658, 1.824, 16.213], [1.838, 3.635, 10.486], [0.978, 9.171, 16.56], [9.519, 7.193, 15.356], [6.749, 3.69, 9.547], [5.965, 6.119, 15.359], [2.296, 2.688, 15.17], [6.344, 1.18, 14.908]]}, "run_times": ["melt and quench of 2 cells with the learned potential PET-MAD, 64 runs (156 atoms): 2,113 to 5,849 s each on 4 vCPUs (AMD EPYC, Intel Xeon).", "r²SCAN relaxation, 127 runs (156 atoms): 108 to 734 s each on 16 vCPUs (AMD EPYC, Intel Xeon).", "HSE06 single point, 4 runs (156 atoms): 373 to 751 s each on 16 vCPUs (AMD EPYC, Intel Xeon)."]}